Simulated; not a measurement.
{"formula": "ZnGaPS", "space_group": "R3m", "property": "surface energy and band edges", "of": {"face": "(0 1 -1 8)", "terminations": ["ZnGaPS, with ZnGaPS at 1.92 Å beneath it as cut", "ZnGaPS, with ZnGaPS at 1.92 Å beneath it as cut"]}, "method": {"name": "r²SCAN on a slab", "program": "dft"}, "notes": ["The cut breaks 2.4 Ga–P (2.34 Å), 2.4 Ga–S (2.35 Å), 2.4 Zn–P (2.34 Å) and 2.4 Zn–S (2.37 Å) bonds per nm², for the two new faces together.", "The slab's two sides end in the same planes, but their atoms may lie differently, so its energy and stress are their means, and any pair of numbers has one for each.", "The slab is bare and stoichiometric. A learned potential (PET-OMat) chose its cut.", "The remaining notes are on the crystal's structure and ground state.", "The gap in r²SCAN is typically 20 to 30% too narrow, by our tests."], "caution": "Some of these results are doubtful; see the notes after them.", "structure": {"cell": {"a": 3.834, "c": 18.836}, "sites": [["Zn", "3a", 0, 0, 0], ["Ga", "3a", 0, 0, 0.4972], ["P", "3a", 0, 0, 0.1242], ["S", "3a", 0, 0, 0.6218]], "relaxed_in": "r²SCAN", "starting_structure": "a calculated one from the Materials Project", "slab": {"atoms": 40, "thickness_A": 19.2, "surface_cell": {"a": 3.83, "b": 10.85, "gamma": 90.0}}}, "values": {"mean_surface_energy_J_per_m2": null, "ionisation_energy_eV": null, "electron_affinity_eV": null}, "ground_state": {"method": "r²SCAN", "program": "dft", "energy_above_hull_meV_per_atom": 25, "magnetic_order": "none"}, "notes_on_the_results": {"notes": ["As cut, the slab has an electric field inside, from a polar cut or from charge that passes between its sides, and it wasn't relaxed. Another termination of this face needn't have one. Such a field tilts a slab's levels, and makes its energy depend on its thickness. So its figures are unreliable, and none is given as a value."], "on_the_method": {"known_error": "None applies, since it gives no value."}}, "run_times": {"this_property": ["The learned potential PET-OMat, first guess at the structure, which DFT may not use (4 atoms): 8 s on 4 vCPUs (Intel Xeon).", "The learned potential PET-OMat, screening and relaxations of candidate slabs, 5 runs (at most 128 atoms): from 33 s (1 face) to 2.8 min (12 faces) on 16 vCPUs (AMD EPYC), summing to 6.6 min.", "r²SCAN relaxation in a fixed cell, 2 runs (9 k-points, cell with vacuum): 16 s (28 atoms, 4 steps) and 22 s (40 atoms, 5 steps) on 16 vCPUs (AMD EPYC).", "r²SCAN single point, 7 runs: from 7 s (4 atoms, 180 k-points) to 60 s (4 atoms, 2,700 k-points) on 4 vCPUs (AMD EPYC), summing to 2.7 min.", "r²SCAN single point, 14 runs: from 18 s (36 atoms, 18 k-points, cell with vacuum) to 3.1 min (56 atoms, 64 k-points, cell with vacuum) on 16 vCPUs (AMD EPYC), summing to 13 min.", "r²SCAN single point, 3 runs (4 atoms): from 4 s (208 k-points) to 64 s (2,835 k-points) on 4 vCPUs, summing to 73 s.", "r²SCAN single point with band energies (40 atoms, 16 k-points, bands at 20 k-points, cell with vacuum): 42 s on 16 vCPUs (AMD EPYC).", "r²SCAN single point with band energies (4 atoms, 108 k-points, bands at 1 k-point): 4 s on 4 vCPUs (AMD EPYC).", "HSE06 single point, 2 runs: 5 s (4 atoms, 108 k-points) and 23 s (28 atoms, 4 k-points, cell with vacuum) on 16 vCPUs (AMD EPYC).", "Together these used 6.1 vCPU-hours.", "These runs were for 7 cuts of its faces together."]}}